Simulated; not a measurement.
{"title": "Selective deposition: binding and first reactions of ethanedithiol [1,2-ethanedithiol] on methylated amorphous SiO₂ (a model of SiOCH), with 2.8 Si–CH₃ and 1.4 OH per nm²", "notation": "A star marks what is bound to the surface.", "series": [{"series": "Selective deposition: ethanedithiol [1,2-ethanedithiol] on each surface", "what_changes": "the surface"}, {"series": "Selective deposition: each inhibitor on methylated amorphous SiO₂ (a model of SiOCH), with 2.8 Si–CH₃ and 1.4 OH per nm²", "what_changes": "the inhibitor"}], "method": {"slab": "The slab was cut from a glass that the learned potential PET-MAD-S 1.6 quenched from the melt, and that r²SCAN+rVV10 relaxed to zero stress. Its lower part is held, and the cut bonds there are capped with H or OH. That potential chose which silanols to condense, and CH₃ then took the place of four of the six OH that were left. One OH lies in the open, and the other is sheltered, on a Si that also bears a CH₃. r²SCAN+rVV10 relaxed that, and found none of a learned potential's annealed forms lower. For this record DFT relaxed all but the 34 held atoms of the slab's 109 (Si₂₉C₄H₂₀O₅₆), in a periodic cell of 12.05 by 12.04 Å at 91° (1.45 nm²) that is 30 Å high.", "dft": "Plane-wave PAW DFT, with a cutoff of 540 eV (around which the plane waves fade out), the Γ point alone, Gaussian smearing of 0.01 eV and a dipole correction. Each gas is one molecule in a box, at the same cutoff. Structures were converged on r²SCAN+rVV10's own forces, to 0.03 eV/Å unless a doubt says otherwise, by our optimiser, in which a learned potential only chooses the next point. Each energy is then a single point with a search for lower electronic states, magnetic ones included. The values in HSE06-D3(BJ), optB88-vdW, rev-vdW-DF2 and ωB97M-V are such single points on r²SCAN+rVV10's structures, and not those methods' own minima or saddles.", "search_for_poses": "Poses of the whole molecule were proposed by the learned potential PET-MAD-S 1.6.0 and another learned potential, from 240 starts and by brief heating. DFT relaxed 6 of the lowest. The bound state is the lowest that stayed whole, of those and of the reactions' own starts, and a lower one may exist.", "search_for_reactions": "The sorts of reaction were chosen by rule, from the molecule's groups and the face's sites. Each was searched with the potential PET-MAD (PET-MAD-S 1.6, learned from r²SCAN without spin), with D3(BJ) added, from many docked starts at a few sites of each kind and from the lowest poses, by climbing from half-made bonds and by driving them. A second search with a learned potential proposed further paths. DFT followed the likeliest paths of the likeliest sorts, going by their tops and by how firmly their products are held. A product is its own path's, and a lower one may lie at another site. A saddle has a negative curvature in DFT, and was followed down on both sides. No barrier was searched for between the gas, the bound state and a path's own start. A lower path, or another reaction altogether, may exist.", "warnings": "The optimiser's points go through the program's interface for dynamics, which can warn of a trajectory's energy whenever the search jumps to an unrelated structure. A real change of electronic state at a given structure shows against its single point, and is then listed as a doubt.", "states": "All of these are r²SCAN+rVV10's, unless a key names another method. An atom's number is its place in the cell, and a bonded neighbour is any atom within about 1.3 times the sum of the covalent radii, which at a saddle can be a mere contact. Energies count from the surface before the step, with any arriving gas far away. An imaginary wavenumber is from DFT's curvature along a direction that the optimiser's model gave, so its size is a lower limit. A slab's gap and edges are those of the whole thin slab at its k-points, surface states and underside included, so they aren't the material's own. Where a molecule has no bound empty level, its LUMO is a state of its box. The dipole is the whole cell's, and is positive where its positive end is on top. Lists of vibrations hold the other atoms still, and so can give a smaller imaginary one. Positions are those of the molecule and the atoms that hold it, with the vacuum along +z."}, "known_errors": ["This method's transition states missed our check against measurements: r²SCAN+rVV10 put 18 of 19, mostly of small molecules on silicon and metals, lower against the gas than experiments do, and was off by 0.38 eV on average (76% of their mean size, or 3.7 decades in a rate at 250 °C), and rev-vdW-DF2 by 0.30 eV (59%). A second check judged r²SCAN+rVV10's mean errors by pass marks that we fixed beforehand. Its measurements are mostly of small molecules, and its desorptions mostly of weakly bound ones, near 200 K. The 55 free-energy barriers to desorption from metals were 22% off, mostly too high, which passes, but is no better than guessing one value for all (rev-vdW-DF2 was 30% off, mostly too low, and misses). Without Au and Ag r²SCAN+rVV10's error is 32%, which would miss. The 31 on bare oxides and graphite were 18% off, which passes (rev-vdW-DF2 was 29% off, and misses). The 20 prefactors of desorption were 1.5 decades off, mostly too high, which only just passes, but is no better than guessing one value for all. The 16 free-energy barriers to a first reaction on metals were 26% off, mostly too low, which misses (rev-vdW-DF2 was 26% off, mostly too low, and misses). The 14 free-energy barriers to a layer's decomposition on metals were 51% off, mostly too high, which misses, and is no better than guessing one value for all (rev-vdW-DF2 was 50% off, and misses). The worst was four times too high, in a perfect layer that left its fragments no free site, and 3 more layers gave no value. The 10 chances that a precursor reacts at a collision were 4.2 decades off, too high in 8, which misses, and is no better than guessing one value for all (rev-vdW-DF2 was 4.0 decades off, too high in 8, and misses). About half of those references are our estimates from the dose that saturates a face, whereas the calculation is for its best site. The 12 chances that H₂ or CH₄ reacts at a collision with a metal were 1.6 decades off, too high in 12, which passes (rev-vdW-DF2 was 1.0 decades off, too high in 10, and passes). The 43 full layers' densities were 27% off, which misses. On metals the outcome was right for 42 of 43 molecules that react on heating, and 18 of 27 that leave whole, which misses. Another 5 of its slowest cases hadn't ended. No rate was checked for a precursor of Mo, Ru or Hf, on a native oxide, or for any precursor on a layer.", "In r²SCAN+rVV10, 39 bound states moved by 0.02 eV on average (1% of the binding), and by 0.2 eV at most. The tops of 34 fastest reactions moved by 0.11 eV (11% of the barrier): four were lower by 0.1 to 0.5 eV, and three were higher, the worst by 0.8 and 1.2 eV. Once a slower reaction's top fell by 0.5 eV, which made it the fastest. Both searches share their potentials and their rules for sites, so they can miss the same path.", "Outside the rates, energies are electronic ones, extrapolated to no smearing, with no zero-point, thermal or entropy terms and no spin–orbit coupling. They hold for this slab and coverage, and the slab's size wasn't varied for this case.", "The face is one ideal slab, without steps, defects or impurities other than any that its description names, and it carries one such molecule in each cell.", "These are calculated steps on ideal slabs, and no forecast of whether or where a film grows, even where the methods agree. A rule that we built on such steps called 22 of 50 published cases of selective deposition rightly (44%), where always saying “no selectivity” gets 25.", "The SiOCH slab may not be in its lowest form. "], "doubts": ["This is one patch of 1.5 nm² of one glass, whose sites differ from each other and from other patches'. It has strained small rings, and hollows about 5 Å deep. Its methyls are all on top, where a real low-k film also has them inside, and often pores."], "binding": {"value": {"quantity": "adsorption energy, which is negative where it binds. With its sign turned it's the barrier to desorption, if none lies in the way of adsorption", "eV": {"r²SCAN+rVV10": -0.8, "HSE06-D3(BJ)": -0.95, "optB88-vdW": -0.99, "rev-vdW-DF2": -0.78, "ωB97M-V": -0.82}, "agreement": "The slab's 5 methods with dispersion agree on the sign, and span 0.21 eV, or 26% of r²SCAN+rVV10's value."}, "relaxed_poses_above_the_lowest_in_r²SCAN+rVV10_eV": "0.00, 0.03, 0.05, 0.07, 0.22, 0.23. These are the relaxations' own energies, before any search for a lower magnetic state.", "held_by": "1 hydrogen bond between its S and the face's H", "shortest_distances_Å": {"its S to the face's H": 2.28}, "states": {"the surface alone": {"bonded_neighbours_Å": {"Si67": "O76 1.60, O59 1.62, O73 1.63, O61 1.63", "H107": "O106 0.96"}, "bader_charges_e": {"Si67": 3.36, "H107": 0.61}, "gap_eV": {"r²SCAN+rVV10": 6.29, "HSE06-D3(BJ)": 7.33}, "band_edges_from_the_vacuum_eV": {"r²SCAN+rVV10": {"highest_filled": -7.73, "lowest_empty": -1.43}, "HSE06-D3(BJ)": {"highest_filled": -8.57, "lowest_empty": -1.24}}, "dipole_e_Å": -0.13}, "the free molecule": {"bonded_neighbours_Å": {"S110": "H114 1.34, C111 1.82", "S113": "H119 1.34, C112 1.82", "H119": "S113 1.34"}, "bader_charges_e": {"S110": 0.0, "S113": 0.0, "H119": -0.04}, "homo_lumo_gap_eV": {"r²SCAN+rVV10": 5.4, "HSE06-D3(BJ)": 5.88}}, "the bound molecule": {"bonded_neighbours_Å": {"Si67": "O76 1.60, O59 1.62, O73 1.63, O61 1.63", "H107": "O106 0.97", "S110": "H114 1.34, C111 1.82", "S113": "H119 1.34, C112 1.83", "H119": "S113 1.34"}, "bader_charges_e": {"Si67": 3.36, "H107": 0.61, "S110": 0.0, "S113": -0.02, "H119": 0.0, "sum over the atoms from the gas": 0.07}, "gap_eV": {"r²SCAN+rVV10": 4.55, "HSE06-D3(BJ)": 5.35}, "dipole_e_Å": -0.24}}, "vibrations": {"method": "r²SCAN+rVV10, harmonic, with imaginary wavenumbers written as negative", "moving_atoms": "C2H6S2", "zero_point_energy_less_the_reactants_eV": 0.03, "wavenumbers_per_cm": [3121, 3097, 3057, 3046, 2678, 2678, 1468, 1455, 1313, 1306, 1240, 1188, 1054, 1050, 902, 791, 742, 697, 693, 370, 302, 259, 226, 130, 95, 82, 73, 71, 41, 31]}, "positions_Å": "O59 16.03 9.26 12.87; O61 14.78 11.62 13.26; Si67 15.40 10.28 13.95; O73 14.32 9.49 14.88; O76 16.56 10.75 14.95; O106 10.89 12.92 15.91; H107 11.71 12.44 16.12; S110 15.57 16.14 15.46; C111 15.39 14.54 16.32; C112 14.01 13.95 16.11; S113 13.78 12.40 17.06; H114 15.50 15.67 14.21; H115 15.57 14.76 17.37; H116 16.17 13.86 15.98; H117 13.24 14.62 16.48; H118 13.82 13.76 15.06; H119 14.70 11.67 16.41"}, "reactions": [{"sort": "condensation of its S–H with the face's O–H group", "equation": "OH* + ethanedithiol → C₂H₅S₂* + H₂O", "reacting_bonds": {"where_the_path's_search_began": "in place of an OH bonded to one Si", "bonds_to_form": ["H119–O106", "Si71–S113"], "bonds_to_break": ["S113–H119", "Si71–O106"]}, "outcome": "One saddle was found on the path.", "doubts": ["Some of these results are doubtful; see the notes after them."], "clusters": "A value “on a cluster” is the slab's in ωB97M-V, plus the named method's less ωB97M-V's on C2H10O4S2Si, which is cut from each structure around the reacting atoms, with H on its 3 cut bonds. A gas is its own cluster. Those runs are the DFT code's, all-electron and scalar-relativistic, with the functionals in x2c-TZVPPall with added diffuse functions, and with no counterpoise correction. CCSD(T) is on restricted Hartree–Fock orbitals, with a frozen core and frozen natural orbitals, in x2c-TZVPPall, and MP2 adds the step to x2c-QZVPPall with diffuse functions, without extrapolating. Whatever the cluster leaves out, such as most of a molecule's binding by dispersion, stays the hybrid's. As a test of the cut, the change from r²SCAN+rVV10 to ωB97M-V in the barrier differs by 0.01 eV between cluster and slab, or 1% of that value.", "values": [{"quantity": "barrier, from the bound molecule to the highest saddle", "eV": {"r²SCAN+rVV10": 1.75, "HSE06-D3(BJ)": 1.83, "optB88-vdW": 1.84, "rev-vdW-DF2": 1.71, "ωB97M-V": 1.9}, "agreement": "The slab's 5 methods with dispersion span 0.19 eV, or 11% of r²SCAN+rVV10's value."}, {"quantity": "energy of the highest saddle, from the reactants apart", "eV": {"r²SCAN+rVV10": 0.95, "CCSD(T) on a cluster": 1.21, "HSE06-D3(BJ)": 0.88, "optB88-vdW": 0.85, "rev-vdW-DF2": 0.93, "ωB97M-V": 1.08}, "agreement": "The slab's 5 methods with dispersion agree on the sign, and span 0.23 eV, or 24% of r²SCAN+rVV10's value."}, {"quantity": "reaction energy with all the products on the surface, from the reactants apart", "eV": {"r²SCAN+rVV10": -0.02, "CCSD(T) on a cluster": 0.02, "HSE06-D3(BJ)": -0.11, "optB88-vdW": -0.16, "rev-vdW-DF2": 0.02, "ωB97M-V": -0.03}, "agreement": "The slab's 5 methods with dispersion lie on both sides of zero, and span 0.18 eV."}, {"quantity": "reaction energy with the by-product in the gas, from the reactants apart", "eV": {"r²SCAN+rVV10": 0.28, "CCSD(T) on a cluster": 0.25, "HSE06-D3(BJ)": 0.08, "optB88-vdW": 0.1, "rev-vdW-DF2": 0.23, "ωB97M-V": 0.22}, "agreement": "The slab's 5 methods with dispersion agree on the sign, and span 0.20 eV, or 71% of r²SCAN+rVV10's value."}, {"quantity": "desorption energy of the by-product, which includes the surface's relaxation afterwards, with no barrier searched for", "eV": {"r²SCAN+rVV10": 0.3, "CCSD(T) on a cluster": 0.23, "HSE06-D3(BJ)": 0.19, "optB88-vdW": 0.26, "rev-vdW-DF2": 0.21, "ωB97M-V": 0.25}, "agreement": "The slab's 5 methods with dispersion agree on the sign, and span 0.11 eV, or 37% of r²SCAN+rVV10's value."}], "states": [{"state": "the path's start", "is": "a minimum", "energy_eV": -0.6, "lengths_Å": {"H119–O106": 2.32, "Si71–S113": 4.18, "S113–H119": 1.35, "Si71–O106": 1.61}, "bonded_neighbours_Å": {"Si71": "O106 1.61, O78 1.61, O65 1.62, O66 1.65", "O106": "H107 0.98, Si71 1.61", "S113": "H119 1.35, C112 1.82", "H119": "S113 1.35"}, "bader_charges_e": {"Si71": 3.35, "O106": -1.48, "S113": -0.03, "H119": 0.0, "sum over the atoms from the gas": 0.05}, "gap_eV": {"r²SCAN+rVV10": 4.51, "HSE06-D3(BJ)": 5.29}, "dipole_e_Å": -0.24}, {"state": "the saddle", "is": "a saddle", "energy_eV": 0.95, "lengths_Å": {"H119–O106": 1.13, "Si71–S113": 2.45, "S113–H119": 1.76, "Si71–O106": 1.77}, "angles_deg": {"S113–H119–O106": 127, "Si71–O106–H119": 97, "H119–S113–Si71": 61, "O106–Si71–S113": 74}, "imaginary_wavenumber_per_cm": 764, "bonded_neighbours_Å": {"Si71": "O78 1.62, O66 1.66, O65 1.67, O106 1.77, S113 2.45", "O106": "H107 0.97, H119 1.13, Si71 1.77", "S113": "C112 1.82, Si71 2.45", "H119": "O106 1.13"}, "bader_charges_e": {"Si71": 3.28, "O106": -1.35, "S113": -0.57, "H119": 0.54}, "gap_eV": {"r²SCAN+rVV10": 4.51, "HSE06-D3(BJ)": 5.26}, "dipole_e_Å": -0.17}, {"state": "the path's end", "is": "a minimum", "energy_eV": -0.02, "lengths_Å": {"H119–O106": 0.97, "Si71–S113": 2.12, "S113–H119": 3.4, "Si71–O106": 3.75}, "bonded_neighbours_Å": {"Si71": "O78 1.61, O65 1.62, O66 1.64, S113 2.12", "O106": "H119 0.97, H107 0.97", "S113": "C112 1.84, Si71 2.12", "H119": "O106 0.97"}, "bader_charges_e": {"Si71": 3.24, "O106": -1.18, "S113": -0.78, "H119": 0.57}, "gap_eV": {"r²SCAN+rVV10": 4.88, "HSE06-D3(BJ)": 5.67}, "dipole_e_Å": -0.04}, {"state": "the surface after the step", "is": "a minimum", "lengths_Å": {"Si71–S113": 2.1}, "bonded_neighbours_Å": {"Si71": "O78 1.61, O65 1.62, O66 1.65, S113 2.10", "S113": "C112 1.84, Si71 2.10"}, "bader_charges_e": {"Si71": 3.24, "S113": -0.78}, "gap_eV": {"r²SCAN+rVV10": 4.47, "HSE06-D3(BJ)": 5.25}, "band_edges_from_the_vacuum_eV": {"r²SCAN+rVV10": {"highest_filled": -5.88, "lowest_empty": -1.4}, "HSE06-D3(BJ)": {"highest_filled": -6.43, "lowest_empty": -1.18}}, "dipole_e_Å": -0.14}, {"state": "the leaving gas", "is": "a molecule of H₂O", "lengths_Å": {"H119–O106": 0.96}, "bonded_neighbours_Å": {"O106": "H119 0.96, H107 0.96", "H119": "O106 0.96"}, "bader_charges_e": {"O106": -1.13, "H119": 0.57}, "homo_lumo_gap_eV": {"r²SCAN+rVV10": 7.22, "HSE06-D3(BJ)": 7.97}}], "vibrations_at_its_top": {"method": "r²SCAN+rVV10, harmonic, with imaginary wavenumbers written as negative", "moving_atoms": "C2H7OS2Si", "zero_point_energy_less_the_reactants_eV": -0.03, "wavenumbers_per_cm": [3720, 3138, 3100, 3047, 3033, 2666, 1811, 1449, 1446, 1311, 1290, 1200, 1176, 1066, 1037, 984, 874, 822, 813, 795, 673, 671, 648, 544, 502, 413, 354, 309, 278, 248, 198, 171, 155, 128, 87, 67, 52, 30, -757]}, "positions_Å": {"the saddle": "O65 10.76 1.69 13.42; O66 10.63 -0.79 13.96; Si71 10.28 0.67 14.66; O78 8.78 1.27 14.83; O106 11.56 1.36 15.67; H107 12.40 1.69 15.33; S110 13.32 -0.78 17.84; C111 11.96 -1.98 17.97; C112 10.93 -1.89 16.86; S113 10.00 -0.33 16.88; H114 13.99 -1.41 16.86; H115 11.50 -1.78 18.94; H116 12.39 -2.98 18.00; H117 11.39 -2.01 15.89; H118 10.20 -2.71 16.97; H119 11.38 0.72 16.58", "the surface after the step": "O65 10.75 1.80 13.43; O66 10.59 -0.79 13.89; Si71 10.29 0.70 14.53; O78 8.74 1.05 14.83; S110 14.45 2.26 15.74; C111 14.03 0.74 16.66; C112 12.83 -0.01 16.10; S113 11.27 0.90 16.38; H114 15.31 1.68 14.88; H115 13.85 1.04 17.69; H116 14.91 0.09 16.65; H117 12.97 -0.18 15.03; H118 12.74 -0.98 16.59"}, "notes_on_the_results": {"doubts": ["Another proposed path, which might be lower, came to nothing in DFT. The path has a hump, at which no saddle was found."]}}, {"sort": "scission of its S–H bond", "equation": "ethanedithiol → C₂H₅S₂* + H*, by S–H scission, opening one of the face's Si–O bonds", "reacting_bonds": {"where_the_path's_search_began": "with the molecule's H brought to an O atom bonded to two Si, and its S to a Si atom bonded to four O, across the bond between those", "bonds_to_form": ["H114–O89", "S110–Si62"], "bonds_to_break": ["S110–H114", "O89–Si62"]}, "outcome": "One saddle was found on the path.", "clusters": "A value “on a cluster” is the slab's in ωB97M-V, plus the named method's less ωB97M-V's on C2H12O4S2Si2, which is cut from each structure around the reacting atoms, with H on its 6 cut bonds. A gas is its own cluster. Those runs are the DFT code's, all-electron and scalar-relativistic, with the functionals in x2c-TZVPPall with added diffuse functions, and with no counterpoise correction. CCSD(T) is on restricted Hartree–Fock orbitals, with a frozen core and frozen natural orbitals, in x2c-TZVPPall, and MP2 adds the step to x2c-QZVPPall with diffuse functions, without extrapolating. Whatever the cluster leaves out, such as most of a molecule's binding by dispersion, stays the hybrid's. As a test of the cut, the change from r²SCAN+rVV10 to ωB97M-V in the barrier differs by 0.04 eV between cluster and slab, or 3% of that value.", "values": [{"quantity": "barrier, from the bound molecule to the highest saddle", "eV": {"r²SCAN+rVV10": 1.45, "HSE06-D3(BJ)": 1.44, "optB88-vdW": 1.47, "rev-vdW-DF2": 1.4, "ωB97M-V": 1.62}, "agreement": "The slab's 5 methods with dispersion span 0.22 eV, or 15% of r²SCAN+rVV10's value."}, {"quantity": "energy of the highest saddle, from the reactants apart", "eV": {"r²SCAN+rVV10": 0.65, "CCSD(T) on a cluster": 0.87, "HSE06-D3(BJ)": 0.49, "optB88-vdW": 0.48, "rev-vdW-DF2": 0.62, "ωB97M-V": 0.8}, "agreement": "The slab's 5 methods with dispersion agree on the sign, and span 0.32 eV, or 49% of r²SCAN+rVV10's value."}, {"quantity": "reaction energy with all the products on the surface, from the reactants apart", "eV": {"r²SCAN+rVV10": -0.39, "CCSD(T) on a cluster": -0.36, "HSE06-D3(BJ)": -0.56, "optB88-vdW": -0.42, "rev-vdW-DF2": -0.21, "ωB97M-V": -0.39}, "agreement": "The slab's 5 methods with dispersion agree on the sign, and span 0.35 eV, or 90% of r²SCAN+rVV10's value."}], "states": [{"state": "the saddle", "is": "a saddle", "energy_eV": 0.65, "lengths_Å": {"H114–O89": 1.27, "S110–Si62": 2.36, "S110–H114": 1.58, "O89–Si62": 1.82}, "angles_deg": {"S110–H114–O89": 131, "Si62–O89–H114": 87, "H114–S110–Si62": 63, "O89–Si62–S110": 76}, "imaginary_wavenumber_per_cm": 1018, "bonded_neighbours_Å": {"Si62": "O68 1.65, O56 1.66, O49 1.66, O89 1.82, S110 2.36", "O89": "Si75 1.64, Si62 1.82", "S110": "H114 1.58, C111 1.84, Si62 2.36", "H114": "S110 1.58"}, "bader_charges_e": {"Si62": 3.26, "O89": -1.57, "S110": -0.52, "H114": 0.44, "sum over the atoms from the gas": 0.02}, "gap_eV": {"r²SCAN+rVV10": 5.02, "HSE06-D3(BJ)": 5.81}, "dipole_e_Å": -0.04}, {"state": "the path's end", "is": "a minimum", "energy_eV": -0.39, "lengths_Å": {"H114–O89": 0.97, "S110–Si62": 2.11, "S110–H114": 3.76, "O89–Si62": 3.37}, "bonded_neighbours_Å": {"Si62": "O56 1.60, O68 1.61, O49 1.65, S110 2.11", "O89": "H114 0.97, Si75 1.61", "S110": "C111 1.85, Si62 2.11", "H114": "O89 0.97"}, "bader_charges_e": {"Si62": 3.23, "O89": -1.52, "S110": -0.76, "H114": 0.66, "sum over the atoms from the gas": -0.01}, "gap_eV": {"r²SCAN+rVV10": 4.87, "HSE06-D3(BJ)": 5.62}, "dipole_e_Å": -0.26}]}], "rates": {"about": "Rates are by transition-state theory, from each named method's energies on r²SCAN+rVV10's structures, with a value for each temperature. The spread is the range of the methods' logarithms. rev-vdW-DF2 and optB88-vdW are close kin, so their agreement shows little. Gases are ideal, with their translation, rigid rotation, symmetry number and spin. Calculated vibrations are r²SCAN+rVV10's harmonic ones, of the whole molecule and of the surface's light atoms that it engages. A small imaginary one counts as real, and any under 50 cm⁻¹ is raised to that. Estimated vibrations come from a rule of ours, which turns a gas's rigid motions into soft vibrations and is fitted to calculated ones, so their prefactors are only typical ones. On 919 calculated states, most of them outside that fit, it misses the free energy's thermal part by 12% on average (about 13-fold in a rate at 280 °C), and by far more with bulky ligands, so it's shifted to match a like calculated state where there is one. Every site is taken to cover 0.2 nm², to match the calculated one, to ignore its neighbours and to trap each molecule that strikes it while it's empty. Desorption follows from that by detailed balance. “At once” marks a constant over kT/h, about 10¹³ s⁻¹, where this theory fails and no spread is given. A reaction's rate is how fast an unreacted site is converted for good, if that were its only reaction. A product can fall back until its by-product leaves, or until a further step uses it up, which is assumed to take a second. Only the time that a site spends unreacted is counted, so a rate can exceed that step's. The rate includes the wait for a molecule, so it can't exceed the collisions, and methods that all reach that limit may still differ on the barrier. Tunnelling, other conformers and a weakly bound molecule's free gliding are left out, so the spread isn't the whole error. These are single steps on an ideal face, and not rates of growth.", "celsius": [150, 250, 350, 450], "gas_pressure_Pa": 10, "log10_collisions_with_a_site_per_second": [4.4, 4.4, 4.3, 4.3], "the_whole_molecule": {"vibrations": "calculated", "entropy_of_adsorption_J_per_mol_K_at_250_C_and_1_bar": -157, "desorption": {"log10_prefactor_per_second_at_250_C": 16.3, "arrhenius_activation_energy_eV_at_250_C": {"r²SCAN+rVV10": 0.68, "rev-vdW-DF2": 0.66, "optB88-vdW": 0.87, "HSE06-D3(BJ)": 0.83, "ωB97M-V": 0.7}, "log10_rate_constant_per_second": {"r²SCAN+rVV10": [8.2, 9.8, 10.8, 11.5], "rev-vdW-DF2": [8.5, 10.0, 11.0, 11.7], "optB88-vdW": [6.0, 8.0, 9.3, 10.2], "HSE06-D3(BJ)": [6.5, 8.4, 9.6, 10.5], "ωB97M-V": [8.0, 9.6, 10.7, 11.4], "spread": [2.5, 2.0, 1.7, 1.5]}}, "log10_share_of_sites_taken_if_it_did_not_react": {"r²SCAN+rVV10": [-3.8, -5.4, -6.5, -7.2], "rev-vdW-DF2": [-4.1, -5.6, -6.7, -7.4], "optB88-vdW": [-1.5, -3.6, -5.0, -5.9], "HSE06-D3(BJ)": [-2.1, -4.0, -5.3, -6.2], "ωB97M-V": [-3.6, -5.2, -6.3, -7.1], "spread": [2.6, 2.0, 1.7, 1.5]}}, "reactions": [{"equation": "OH* + ethanedithiol → C₂H₅S₂* + H₂O", "vibrations": "calculated and estimated", "over_its_transition_state_from_the_bound_molecule": {"log10_prefactor_per_second_at_250_C": 11.8, "arrhenius_activation_energy_eV_at_250_C": {"r²SCAN+rVV10": 1.69, "rev-vdW-DF2": 1.64, "optB88-vdW": 1.78, "HSE06-D3(BJ)": 1.76, "ωB97M-V": 1.84}, "log10_rate_constant_per_second": {"r²SCAN+rVV10": [-8.3, -4.4, -1.8, 0.1], "rev-vdW-DF2": [-7.7, -4.0, -1.5, 0.4], "optB88-vdW": [-9.3, -5.3, -2.6, -0.6], "HSE06-D3(BJ)": [-9.2, -5.2, -2.5, -0.5], "ωB97M-V": [-10.1, -5.9, -3.1, -1.0], "spread": [2.4, 1.9, 1.6, 1.4]}}, "log10_reverse_rate_constant_per_second": {"r²SCAN+rVV10": [1.7, 3.9, 5.4, 6.5], "rev-vdW-DF2": [2.4, 4.5, 5.9, 6.9], "optB88-vdW": [1.2, 3.5, 5.1, 6.2], "HSE06-D3(BJ)": [1.4, 3.6, 5.2, 6.3], "ωB97M-V": [0.0, 2.5, 4.2, 5.5], "spread": [2.4, 2.0, 1.7, 1.4]}, "desorption_of_its_by_product": "at once", "log10_chance_that_a_colliding_molecule_reacts_before_it_leaves": {"r²SCAN+rVV10": [-16.5, -14.2, -12.6, -11.5], "rev-vdW-DF2": [-16.2, -14.0, -12.5, -11.3], "optB88-vdW": [-15.3, -13.3, -11.8, -10.8], "HSE06-D3(BJ)": [-15.7, -13.6, -12.1, -11.0], "ωB97M-V": [-18.1, -15.5, -13.7, -12.4], "spread": [2.8, 2.2, 1.9, 1.6]}, "log10_rate_per_site_per_second_if_it_were_the_only_reaction": {"r²SCAN+rVV10": [-12.1, -9.8, -8.3, -7.2], "rev-vdW-DF2": [-11.8, -9.6, -8.1, -7.0], "optB88-vdW": [-10.9, -8.9, -7.5, -6.5], "HSE06-D3(BJ)": [-11.3, -9.2, -7.8, -6.7], "ωB97M-V": [-13.6, -11.1, -9.4, -8.1], "spread": [2.7, 2.2, 1.9, 1.6]}}, {"equation": "ethanedithiol → C₂H₅S₂* + H*, by S–H scission, opening one of the face's Si–O bonds", "note": "By r²SCAN+rVV10 at 150 °C its product mostly falls back, so its rate rests on the assumed further step, and would be higher if that is quicker.", "vibrations": "calculated", "over_its_transition_state_from_the_bound_molecule": {"log10_prefactor_per_second_at_250_C": 11.8, "arrhenius_activation_energy_eV_at_250_C": {"r²SCAN+rVV10": 1.38, "rev-vdW-DF2": 1.33, "optB88-vdW": 1.4, "HSE06-D3(BJ)": 1.37, "ωB97M-V": 1.55}, "log10_rate_constant_per_second": {"r²SCAN+rVV10": [-4.7, -1.5, 0.6, 2.2], "rev-vdW-DF2": [-4.1, -1.1, 1.0, 2.5], "optB88-vdW": [-4.9, -1.7, 0.5, 2.0], "HSE06-D3(BJ)": [-4.5, -1.4, 0.7, 2.2], "ωB97M-V": [-6.7, -3.1, -0.8, 1.0], "spread": [2.6, 2.0, 1.8, 1.5]}}, "log10_reverse_rate_constant_per_second": {"r²SCAN+rVV10": [2.1, 4.2, 5.6, 6.6], "rev-vdW-DF2": [4.6, 6.2, 7.3, 8.1], "optB88-vdW": [3.8, 5.6, 6.8, 7.6], "HSE06-D3(BJ)": [2.0, 4.1, 5.5, 6.5], "ωB97M-V": [0.3, 2.7, 4.4, 5.6], "spread": [4.3, 3.5, 2.9, 2.5]}, "log10_rate_of_first_reaching_its_product_per_site_per_second": {"r²SCAN+rVV10": [-8.4, -6.9, -5.9, -5.1], "rev-vdW-DF2": [-8.1, -6.7, -5.7, -4.9], "optB88-vdW": [-6.4, -5.3, -4.5, -3.9], "HSE06-D3(BJ)": [-6.6, -5.4, -4.6, -4.0], "ωB97M-V": [-10.2, -8.4, -7.1, -6.1], "spread": [3.8, 3.1, 2.6, 2.2]}, "log10_rate_per_site_per_second_if_it_were_the_only_reaction": {"r²SCAN+rVV10": [-10.6, -11.1, -11.5, -11.7], "rev-vdW-DF2": [-12.7, -12.9, -13.0, -13.0], "optB88-vdW": [-10.2, -10.9, -11.3, -11.5], "HSE06-D3(BJ)": [-8.6, -9.5, -10.1, -10.5], "ωB97M-V": [-10.7, -11.1, -11.5, -11.7], "spread": [4.1, 3.4, 2.9, 2.5]}}]}, "run_times": ["placing of the adsorbate's starts, by geometry alone: 2 s on 4 vCPUs (AMD EPYC).", "relaxations with a learned potential, and not DFT, 2 runs (119 atoms): 1 to 53 s each on one shared H100.", "anneals by molecular dynamics, and relaxations with a learned potential, and not DFT, 3 runs (116 to 119 atoms): 32 to 89 s each on one shared H100.", "search for poses with the learned potential PET-MAD-S 1.6.0 and D3 (119 atoms): 1,554 s on 16 vCPUs (AMD EPYC).", "r²SCAN+rVV10 relaxation, with the learned potential PET-MAD choosing the steps, 11 runs (109 to 119 atoms): 37 to 180 s each on 16 vCPUs (AMD EPYC, Intel Xeon).", "r²SCAN+rVV10 single point, with a search for lower electronic states, 12 runs (109 to 119 atoms): 43 to 140 s each on 16 vCPUs (AMD EPYC, Intel Xeon).", "r²SCAN+rVV10 relaxation of a molecule in the DFT code, with the learned potential PET-MAD choosing the steps, 2 runs (3 to 10 atoms): 20 to 47 s each on 8 vCPUs (AMD EPYC, Intel Xeon).", "r²SCAN+rVV10 single point of a molecule in the DFT code, with a search for lower electronic states, 2 runs (3 to 10 atoms): 17 to 22 s each on 8 vCPUs (AMD EPYC).", "search for the step's paths with the learned potential PET-MAD and D3(BJ), 2 runs (119 atoms): 5,385 to 7,293 s each on 16 vCPUs (AMD EPYC).", "first guesses at the step's saddles with the learned potential PET-MAD and D3(BJ), 2 runs (119 atoms): 397 to 401 s each on 16 vCPUs (AMD EPYC, Intel Xeon).", "searches for saddles and their ends with a learned potential, and not DFT, 6 runs (119 atoms): 38 to 487 s each on one shared H100.", "turning groups about their bonds, with no energies, 2 runs: 3 s each on 4 vCPUs (AMD EPYC).", "checks of the proposed structures with the learned potential PET-MAD and D3(BJ), 2 runs (119 atoms): 191 to 334 s each on 8 vCPUs (AMD EPYC).", "r²SCAN+rVV10 search for saddles and their ends in the DFT code, with the learned potential PET-MAD choosing the steps, 2 runs (119 atoms): 538 to 4,935 s each on 32 vCPUs (AMD EPYC, Intel Xeon).", "rev-vdW-DF2 single point of a molecule in the DFT code, with a search for lower electronic states, 2 runs (3 to 10 atoms): 11 to 18 s each on 8 vCPUs (AMD EPYC).", "optB88-vdW single point of a molecule in the DFT code, with a search for lower electronic states, 2 runs (3 to 10 atoms): 11 to 17 s each on 8 vCPUs (AMD EPYC).", "HSE06-D3(BJ) single point of a molecule in the DFT code, with a search for lower electronic states, 2 runs (3 to 10 atoms): 11 to 21 s each on 8 vCPUs (AMD EPYC).", "ωB97M-V single point of a molecule in the DFT code, with a search for lower electronic states, 2 runs (3 to 10 atoms): 30 to 52 s each on 8 vCPUs (AMD EPYC).", "rev-vdW-DF2 single point, with a search for lower electronic states, 2 runs (109 to 119 atoms): 36 to 45 s each on 16 vCPUs (AMD EPYC).", "optB88-vdW single point, with a search for lower electronic states, 2 runs (109 to 119 atoms): 33 to 37 s each on 16 vCPUs (AMD EPYC).", "HSE06-D3(BJ) single point, with a search for lower electronic states (109 atoms): 15 s on one H200.", "ωB97M-V single point, with a search for lower electronic states (109 atoms): 31 s on one H200.", "rev-vdW-DF2 single points on 3 structures in the DFT code, with a search for lower electronic states (119 atoms): 323 s on 16 vCPUs (Intel Xeon).", "optB88-vdW single points on 3 structures in the DFT code, with a search for lower electronic states (119 atoms): 104 s on 16 vCPUs (AMD EPYC).", "HSE06-D3(BJ) single points on 3 structures in the DFT code, with a search for lower electronic states (119 atoms): 961 s on 16 vCPUs (Intel Xeon).", "ωB97M-V single points on 3 structures in the DFT code, with a search for lower electronic states (119 atoms): 4,868 s on 16 vCPUs (Intel Xeon).", "rev-vdW-DF2 single points on 4 structures in the DFT code, with a search for lower electronic states (119 atoms): 441 s on 16 vCPUs (Intel Xeon).", "optB88-vdW single points on 4 structures in the DFT code, with a search for lower electronic states (119 atoms): 142 s on 16 vCPUs (AMD EPYC).", "HSE06-D3(BJ) single points on 4 structures in the DFT code, with a search for lower electronic states (119 atoms): 1,440 s on 16 vCPUs (Intel Xeon).", "ωB97M-V single points on 4 structures in the DFT code, with a search for lower electronic states (119 atoms): 1,584 s on 16 vCPUs (AMD EPYC).", "r²SCAN+rVV10 force constants by finite differences in the DFT code, 7 runs (109 to 119 atoms): 106 to 1,374 s each on 16 vCPUs (AMD EPYC, Intel Xeon).", "r²SCAN+rVV10 force constants by finite differences in the DFT code (10 atoms): 238 s on 8 vCPUs (AMD EPYC).", "HSE06-D3(BJ) single point, with a search for lower electronic states (119 atoms): 171 s on 16 vCPUs (AMD EPYC).", "ωB97M-V single point, with a search for lower electronic states (119 atoms): 744 s on 16 vCPUs (Intel Xeon).", "single points of a molecule or a capped cluster in HSE06-D3(BJ), ωB97M-V, r²SCAN+rVV10, in a triple-zeta basis, in the DFT code, 11 runs (3 to 22 atoms): 6 to 74 s each on 8 vCPUs (AMD EPYC, Intel Xeon).", "CCSD(T) of a molecule or a capped cluster in a triple-zeta basis, with MP2 in a quadruple-zeta one, in the DFT code, 5 runs (12 to 19 atoms): 23 to 148 s each on 16 vCPUs (AMD EPYC, Intel Xeon).", "CCSD(T) of a molecule or a capped cluster in a triple-zeta basis, with MP2 in a quadruple-zeta one, in the DFT code, 3 runs (3 to 10 atoms): 11 to 22 s each on 8 vCPUs (AMD EPYC, Intel Xeon).", "CCSD(T) of a molecule or a capped cluster in a triple-zeta basis, with MP2 in a quadruple-zeta one, in the DFT code, 3 runs (22 atoms): 110 to 460 s each on 32 vCPUs (Intel Xeon)."]}